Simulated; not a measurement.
{"series": "HCl splitting across the bonds of hydrogenated amorphous silicon carbonitride (SiCN:H) with 39% H", "what_changes": "the bond", "about": "These values are gathered from the members' own records, and the series may have further members that aren't given here. A pair of members is compared in the methods that have both. The methods disagree on it if two put it in opposite orders, each by more than any stated margin, and it's otherwise too close to tell if one is within that margin. Signs are counted likewise. A percentage is null where the mean size is within the margin. Agreement between methods doesn't show that they're right.", "quantities": [{"quantity": "the lowest top over the free gas, in eV", "methods_and_checks": ["Plane-wave PAW DFT in VASP 6.6.1, at Γ, in periodic amorphous cells with no surface, which a learned potential quenched or annealed and DFT relaxed. The learned potential PET-MAD searched the bonds, and r²SCAN+rVV10 repeated a few. The other methods are single points at its structures. A molecule H–Y splits across a bond M–X, to give M–Y and X–H. It reacts, with no second one to help it, and energies have no zero-point term. A top is a path's highest saddle, and its barrier counts from the lowest minimum found before it, inside the film. A lowest value is among the few bonds that DFT repeated, and a typical one is a mean over about three near the potential's median. Energies over the free gas include the strain of making room in a cell of fixed volume, which a surface would spare, and which can outweigh the bonds' own energies in a dense film or for a large molecule. At a metal, Y usually ends among several cations, of which M is only one and needn't be the nearest, so a film's different bonds can give much the same products. In a silicate X may have no second Si, so that the reaction there cuts no bridge between two Si. These reactions missed our thin check against measurements: the lowest energies of reaction were about 1.1 eV (530%) too low, the measured ones lay between our lowest and typical ones, and one of three orders was wrong. In small molecules all four functionals put such tops about 0.2 eV (15%) under CCSD(T)'s, so their agreement doesn't bound the error. A typical value is also unsure by about 0.2 eV (11 to 27%), from the choice of bonds. In films with a metal, a harder search moved values by up to 0.4 eV (about half their size), and a large molecule's typical ones by far more."], "members": [{"member": "Si–C", "note": "Of the 5 bonds studied, the molecule splits at another bond first at 1.", "r²SCAN+rVV10": -0.07, "r²SCAN": 0.17, "rev-vdW-DF2": -0.06, "PBE0-D3(BJ)": -0.05}, {"member": "Si–CH₃", "note": "The path's stretches weren't all joined by saddles' own descents, so it may have a further hump.", "r²SCAN+rVV10": 0.57, "r²SCAN": 0.84, "rev-vdW-DF2": 0.58, "PBE0-D3(BJ)": 0.67}, {"member": "Si–H", "r²SCAN+rVV10": 0.56, "r²SCAN": 0.89, "rev-vdW-DF2": 0.51, "PBE0-D3(BJ)": 0.57}, {"member": "Si–N", "note": "Of the 5 bonds studied, the molecule falls apart with no barrier once it's put there at 1. The lowest start with no barrier lies about 0.5 eV under the free gas, in r²SCAN+rVV10."}], "agreement": {"margin": 0.1, "all methods": {"on_each_member's_sign": {"agree": 2, "disagree": 0, "too_close_to_tell": 1}, "on_each_pair's_order": {"agree": 2, "disagree": 0, "too_close_to_tell": 1}}, "r²SCAN against r²SCAN+rVV10": {"on_each_member's_sign": {"agree": 2, "disagree": 0, "too_close_to_tell": 1}, "on_each_pair's_order": {"agree": 2, "disagree": 0, "too_close_to_tell": 1}, "mean_difference": 0.28, "mean_absolute_difference_as_percent_of_the_mean_size": 70.0, "mean_absolute_difference_in_changes_between_members_as_percent_of_their_mean_size": 14.1}, "rev-vdW-DF2 against r²SCAN+rVV10": {"on_each_member's_sign": {"agree": 2, "disagree": 0, "too_close_to_tell": 1}, "on_each_pair's_order": {"agree": 2, "disagree": 0, "too_close_to_tell": 1}, "mean_difference": -0.01, "mean_absolute_difference_as_percent_of_the_mean_size": 5.8, "mean_absolute_difference_in_changes_between_members_as_percent_of_their_mean_size": 9.4}, "PBE0-D3(BJ) against r²SCAN+rVV10": {"on_each_member's_sign": {"agree": 2, "disagree": 0, "too_close_to_tell": 1}, "on_each_pair's_order": {"agree": 2, "disagree": 0, "too_close_to_tell": 1}, "mean_difference": 0.0433, "mean_absolute_difference_as_percent_of_the_mean_size": 10.8, "mean_absolute_difference_in_changes_between_members_as_percent_of_their_mean_size": 14.1}}}, {"quantity": "the barrier at the bond with the lowest top, in eV", "methods_and_checks": ["Plane-wave PAW DFT in VASP 6.6.1, at Γ, in periodic amorphous cells with no surface, which a learned potential quenched or annealed and DFT relaxed. The learned potential PET-MAD searched the bonds, and r²SCAN+rVV10 repeated a few. The other methods are single points at its structures. A molecule H–Y splits across a bond M–X, to give M–Y and X–H. It reacts, with no second one to help it, and energies have no zero-point term. A top is a path's highest saddle, and its barrier counts from the lowest minimum found before it, inside the film. A lowest value is among the few bonds that DFT repeated, and a typical one is a mean over about three near the potential's median. Energies over the free gas include the strain of making room in a cell of fixed volume, which a surface would spare, and which can outweigh the bonds' own energies in a dense film or for a large molecule. At a metal, Y usually ends among several cations, of which M is only one and needn't be the nearest, so a film's different bonds can give much the same products. In a silicate X may have no second Si, so that the reaction there cuts no bridge between two Si. These reactions missed our thin check against measurements: the lowest energies of reaction were about 1.1 eV (530%) too low, the measured ones lay between our lowest and typical ones, and one of three orders was wrong. In small molecules all four functionals put such tops about 0.2 eV (15%) under CCSD(T)'s, so their agreement doesn't bound the error. A typical value is also unsure by about 0.2 eV (11 to 27%), from the choice of bonds. In films with a metal, a harder search moved values by up to 0.4 eV (about half their size), and a large molecule's typical ones by far more."], "members": [{"member": "Si–C", "note": "Of the 5 bonds studied, the molecule splits at another bond first at 1.", "r²SCAN+rVV10": 0.38, "r²SCAN": 0.4, "rev-vdW-DF2": 0.4, "PBE0-D3(BJ)": 0.41}, {"member": "Si–CH₃", "note": "The path's stretches weren't all joined by saddles' own descents, so it may have a further hump.", "r²SCAN+rVV10": 0.96, "r²SCAN": 0.96, "rev-vdW-DF2": 0.93, "PBE0-D3(BJ)": 1.06}, {"member": "Si–H", "r²SCAN+rVV10": 0.27, "r²SCAN": 0.28, "rev-vdW-DF2": 0.15, "PBE0-D3(BJ)": 0.31}, {"member": "Si–N", "note": "Of the 5 bonds studied, the molecule falls apart with no barrier once it's put there at 1."}], "agreement": {"margin": 0.1, "all methods": {"on_each_member's_sign": {"agree": 3, "disagree": 0}, "on_each_pair's_order": {"agree": 2, "disagree": 0, "too_close_to_tell": 1}}, "r²SCAN against r²SCAN+rVV10": {"on_each_member's_sign": {"agree": 3, "disagree": 0}, "on_each_pair's_order": {"agree": 3, "disagree": 0}, "mean_difference": 0.01, "mean_absolute_difference_as_percent_of_the_mean_size": 1.9, "mean_absolute_difference_in_changes_between_members_as_percent_of_their_mean_size": 2.9}, "rev-vdW-DF2 against r²SCAN+rVV10": {"on_each_member's_sign": {"agree": 3, "disagree": 0}, "on_each_pair's_order": {"agree": 3, "disagree": 0}, "mean_difference": -0.0433, "mean_absolute_difference_as_percent_of_the_mean_size": 10.6, "mean_absolute_difference_in_changes_between_members_as_percent_of_their_mean_size": 20.3}, "PBE0-D3(BJ) against r²SCAN+rVV10": {"on_each_member's_sign": {"agree": 3, "disagree": 0}, "on_each_pair's_order": {"agree": 2, "disagree": 0, "too_close_to_tell": 1}, "mean_difference": 0.0567, "mean_absolute_difference_as_percent_of_the_mean_size": 10.6, "mean_absolute_difference_in_changes_between_members_as_percent_of_their_mean_size": 10.1}}}, {"quantity": "the lowest energy of reaction, in eV", "methods_and_checks": ["Plane-wave PAW DFT in VASP 6.6.1, at Γ, in periodic amorphous cells with no surface, which a learned potential quenched or annealed and DFT relaxed. The learned potential PET-MAD searched the bonds, and r²SCAN+rVV10 repeated a few. The other methods are single points at its structures. A molecule H–Y splits across a bond M–X, to give M–Y and X–H. It reacts, with no second one to help it, and energies have no zero-point term. A top is a path's highest saddle, and its barrier counts from the lowest minimum found before it, inside the film. A lowest value is among the few bonds that DFT repeated, and a typical one is a mean over about three near the potential's median. Energies over the free gas include the strain of making room in a cell of fixed volume, which a surface would spare, and which can outweigh the bonds' own energies in a dense film or for a large molecule. At a metal, Y usually ends among several cations, of which M is only one and needn't be the nearest, so a film's different bonds can give much the same products. In a silicate X may have no second Si, so that the reaction there cuts no bridge between two Si. These reactions missed our thin check against measurements: the lowest energies of reaction were about 1.1 eV (530%) too low, the measured ones lay between our lowest and typical ones, and one of three orders was wrong. In small molecules all four functionals put such tops about 0.2 eV (15%) under CCSD(T)'s, so their agreement doesn't bound the error. A typical value is also unsure by about 0.2 eV (11 to 27%), from the choice of bonds. In films with a metal, a harder search moved values by up to 0.4 eV (about half their size), and a large molecule's typical ones by far more."], "members": [{"member": "Si–C", "r²SCAN+rVV10": -2.14, "r²SCAN": -1.91, "rev-vdW-DF2": -1.99, "PBE0-D3(BJ)": -2.12}, {"member": "Si–CH₃", "r²SCAN+rVV10": -1.34, "r²SCAN": -1.35, "rev-vdW-DF2": -1.27, "PBE0-D3(BJ)": -1.3}, {"member": "Si–H", "r²SCAN+rVV10": -1.23, "r²SCAN": -1.05, "rev-vdW-DF2": -1.19, "PBE0-D3(BJ)": -1.19}, {"member": "Si–N", "r²SCAN+rVV10": -1.7, "r²SCAN": -1.47, "rev-vdW-DF2": -1.45, "PBE0-D3(BJ)": -1.7}], "agreement": {"margin": 0.1, "all methods": {"on_each_member's_sign": {"agree": 4, "disagree": 0}, "on_each_pair's_order": {"agree": 5, "disagree": 0, "too_close_to_tell": 1}}, "r²SCAN against r²SCAN+rVV10": {"on_each_member's_sign": {"agree": 4, "disagree": 0}, "on_each_pair's_order": {"agree": 6, "disagree": 0}, "mean_difference": 0.158, "mean_absolute_difference_as_percent_of_the_mean_size": 10.1, "mean_absolute_difference_in_changes_between_members_as_percent_of_their_mean_size": 24.9}, "rev-vdW-DF2 against r²SCAN+rVV10": {"on_each_member's_sign": {"agree": 4, "disagree": 0}, "on_each_pair's_order": {"agree": 5, "disagree": 0, "too_close_to_tell": 1}, "mean_difference": 0.128, "mean_absolute_difference_as_percent_of_the_mean_size": 8.0, "mean_absolute_difference_in_changes_between_members_as_percent_of_their_mean_size": 23.0}, "PBE0-D3(BJ) against r²SCAN+rVV10": {"on_each_member's_sign": {"agree": 4, "disagree": 0}, "on_each_pair's_order": {"agree": 6, "disagree": 0}, "mean_difference": 0.025, "mean_absolute_difference_as_percent_of_the_mean_size": 1.6, "mean_absolute_difference_in_changes_between_members_as_percent_of_their_mean_size": 4.5}}}, {"quantity": "a typical top over the free gas, in eV", "methods_and_checks": ["Plane-wave PAW DFT in VASP 6.6.1, at Γ, in periodic amorphous cells with no surface, which a learned potential quenched or annealed and DFT relaxed. The learned potential PET-MAD searched the bonds, and r²SCAN+rVV10 repeated a few. The other methods are single points at its structures. A molecule H–Y splits across a bond M–X, to give M–Y and X–H. It reacts, with no second one to help it, and energies have no zero-point term. A top is a path's highest saddle, and its barrier counts from the lowest minimum found before it, inside the film. A lowest value is among the few bonds that DFT repeated, and a typical one is a mean over about three near the potential's median. Energies over the free gas include the strain of making room in a cell of fixed volume, which a surface would spare, and which can outweigh the bonds' own energies in a dense film or for a large molecule. At a metal, Y usually ends among several cations, of which M is only one and needn't be the nearest, so a film's different bonds can give much the same products. In a silicate X may have no second Si, so that the reaction there cuts no bridge between two Si. These reactions missed our thin check against measurements: the lowest energies of reaction were about 1.1 eV (530%) too low, the measured ones lay between our lowest and typical ones, and one of three orders was wrong. In small molecules all four functionals put such tops about 0.2 eV (15%) under CCSD(T)'s, so their agreement doesn't bound the error. A typical value is also unsure by about 0.2 eV (11 to 27%), from the choice of bonds. In films with a metal, a harder search moved values by up to 0.4 eV (about half their size), and a large molecule's typical ones by far more."], "members": [{"member": "Si–C", "note": "It's over 2 bonds. The potential found a path of this reaction's own at only 8 of 24 random bonds. Of the 3 typical bonds studied, the molecule splits at another bond first at 1.", "r²SCAN+rVV10": 1.92, "r²SCAN": 2.22, "rev-vdW-DF2": 1.88, "PBE0-D3(BJ)": 1.91}, {"member": "Si–CH₃", "note": "It's over 3 bonds. The potential found a path of this reaction's own at only 12 of 20 random bonds. A doubt at one of them: The path's stretches weren't all joined by saddles' own descents, so it may have a further hump. A doubt at one of them: The path's stretches weren't all joined by saddles' own descents, so it may have a further hump. A doubt at one of them: The path's stretches weren't all joined by saddles' own descents, so it may have a further hump.", "r²SCAN+rVV10": 1.18, "r²SCAN": 1.46, "rev-vdW-DF2": 1.16, "PBE0-D3(BJ)": 1.26}, {"member": "Si–H", "note": "It's over 3 bonds.", "r²SCAN+rVV10": 1.04, "r²SCAN": 1.32, "rev-vdW-DF2": 1.0, "PBE0-D3(BJ)": 1.08}, {"member": "Si–N", "note": "It's over 3 bonds. The potential found a path of this reaction's own at only 5 of 24 random bonds. A doubt at one of them: The path's stretches weren't all joined by saddles' own descents, so it may have a further hump.", "r²SCAN+rVV10": 0.62, "r²SCAN": 0.88, "rev-vdW-DF2": 0.57, "PBE0-D3(BJ)": 0.63}], "agreement": {"margin": 0.1, "all methods": {"on_each_member's_sign": {"agree": 4, "disagree": 0}, "on_each_pair's_order": {"agree": 6, "disagree": 0}}, "r²SCAN against r²SCAN+rVV10": {"on_each_member's_sign": {"agree": 4, "disagree": 0}, "on_each_pair's_order": {"agree": 6, "disagree": 0}, "mean_difference": 0.28, "mean_absolute_difference_as_percent_of_the_mean_size": 23.5, "mean_absolute_difference_in_changes_between_members_as_percent_of_their_mean_size": 3.0}, "rev-vdW-DF2 against r²SCAN+rVV10": {"on_each_member's_sign": {"agree": 4, "disagree": 0}, "on_each_pair's_order": {"agree": 6, "disagree": 0}, "mean_difference": -0.0375, "mean_absolute_difference_as_percent_of_the_mean_size": 3.2, "mean_absolute_difference_in_changes_between_members_as_percent_of_their_mean_size": 2.2}, "PBE0-D3(BJ) against r²SCAN+rVV10": {"on_each_member's_sign": {"agree": 4, "disagree": 0}, "on_each_pair's_order": {"agree": 6, "disagree": 0}, "mean_difference": 0.03, "mean_absolute_difference_as_percent_of_the_mean_size": 2.9, "mean_absolute_difference_in_changes_between_members_as_percent_of_their_mean_size": 7.4}}}, {"quantity": "a typical barrier, in eV", "methods_and_checks": ["Plane-wave PAW DFT in VASP 6.6.1, at Γ, in periodic amorphous cells with no surface, which a learned potential quenched or annealed and DFT relaxed. The learned potential PET-MAD searched the bonds, and r²SCAN+rVV10 repeated a few. The other methods are single points at its structures. A molecule H–Y splits across a bond M–X, to give M–Y and X–H. It reacts, with no second one to help it, and energies have no zero-point term. A top is a path's highest saddle, and its barrier counts from the lowest minimum found before it, inside the film. A lowest value is among the few bonds that DFT repeated, and a typical one is a mean over about three near the potential's median. Energies over the free gas include the strain of making room in a cell of fixed volume, which a surface would spare, and which can outweigh the bonds' own energies in a dense film or for a large molecule. At a metal, Y usually ends among several cations, of which M is only one and needn't be the nearest, so a film's different bonds can give much the same products. In a silicate X may have no second Si, so that the reaction there cuts no bridge between two Si. These reactions missed our thin check against measurements: the lowest energies of reaction were about 1.1 eV (530%) too low, the measured ones lay between our lowest and typical ones, and one of three orders was wrong. In small molecules all four functionals put such tops about 0.2 eV (15%) under CCSD(T)'s, so their agreement doesn't bound the error. A typical value is also unsure by about 0.2 eV (11 to 27%), from the choice of bonds. In films with a metal, a harder search moved values by up to 0.4 eV (about half their size), and a large molecule's typical ones by far more."], "members": [{"member": "Si–C", "note": "It's over 2 bonds. The potential found a path of this reaction's own at only 8 of 24 random bonds. Of the 3 typical bonds studied, the molecule splits at another bond first at 1.", "r²SCAN+rVV10": 2.26, "r²SCAN": 2.31, "rev-vdW-DF2": 2.18, "PBE0-D3(BJ)": 2.26}, {"member": "Si–CH₃", "note": "It's over 3 bonds. The potential found a path of this reaction's own at only 12 of 20 random bonds. A doubt at one of them: The path's stretches weren't all joined by saddles' own descents, so it may have a further hump. A doubt at one of them: The path's stretches weren't all joined by saddles' own descents, so it may have a further hump. A doubt at one of them: The path's stretches weren't all joined by saddles' own descents, so it may have a further hump.", "r²SCAN+rVV10": 1.69, "r²SCAN": 1.7, "rev-vdW-DF2": 1.64, "PBE0-D3(BJ)": 1.79}, {"member": "Si–H", "note": "It's over 3 bonds.", "r²SCAN+rVV10": 1.5, "r²SCAN": 1.52, "rev-vdW-DF2": 1.43, "PBE0-D3(BJ)": 1.55}, {"member": "Si–N", "note": "It's over 3 bonds. The potential found a path of this reaction's own at only 5 of 24 random bonds. At 1 of them it counts from a minimum at which the reaction has already begun. A doubt at one of them: The path's stretches weren't all joined by saddles' own descents, so it may have a further hump.", "r²SCAN+rVV10": 1.04, "r²SCAN": 1.07, "rev-vdW-DF2": 0.98, "PBE0-D3(BJ)": 1.05}], "agreement": {"margin": 0.1, "all methods": {"on_each_member's_sign": {"agree": 4, "disagree": 0}, "on_each_pair's_order": {"agree": 6, "disagree": 0}}, "r²SCAN against r²SCAN+rVV10": {"on_each_member's_sign": {"agree": 4, "disagree": 0}, "on_each_pair's_order": {"agree": 6, "disagree": 0}, "mean_difference": 0.0275, "mean_absolute_difference_as_percent_of_the_mean_size": 1.7, "mean_absolute_difference_in_changes_between_members_as_percent_of_their_mean_size": 3.4}, "rev-vdW-DF2 against r²SCAN+rVV10": {"on_each_member's_sign": {"agree": 4, "disagree": 0}, "on_each_pair's_order": {"agree": 6, "disagree": 0}, "mean_difference": -0.065, "mean_absolute_difference_as_percent_of_the_mean_size": 4.0, "mean_absolute_difference_in_changes_between_members_as_percent_of_their_mean_size": 2.6}, "PBE0-D3(BJ) against r²SCAN+rVV10": {"on_each_member's_sign": {"agree": 4, "disagree": 0}, "on_each_pair's_order": {"agree": 6, "disagree": 0}, "mean_difference": 0.04, "mean_absolute_difference_as_percent_of_the_mean_size": 2.5, "mean_absolute_difference_in_changes_between_members_as_percent_of_their_mean_size": 8.8}}}, {"quantity": "a typical energy of reaction, in eV", "methods_and_checks": ["Plane-wave PAW DFT in VASP 6.6.1, at Γ, in periodic amorphous cells with no surface, which a learned potential quenched or annealed and DFT relaxed. The learned potential PET-MAD searched the bonds, and r²SCAN+rVV10 repeated a few. The other methods are single points at its structures. A molecule H–Y splits across a bond M–X, to give M–Y and X–H. It reacts, with no second one to help it, and energies have no zero-point term. A top is a path's highest saddle, and its barrier counts from the lowest minimum found before it, inside the film. A lowest value is among the few bonds that DFT repeated, and a typical one is a mean over about three near the potential's median. Energies over the free gas include the strain of making room in a cell of fixed volume, which a surface would spare, and which can outweigh the bonds' own energies in a dense film or for a large molecule. At a metal, Y usually ends among several cations, of which M is only one and needn't be the nearest, so a film's different bonds can give much the same products. In a silicate X may have no second Si, so that the reaction there cuts no bridge between two Si. These reactions missed our thin check against measurements: the lowest energies of reaction were about 1.1 eV (530%) too low, the measured ones lay between our lowest and typical ones, and one of three orders was wrong. In small molecules all four functionals put such tops about 0.2 eV (15%) under CCSD(T)'s, so their agreement doesn't bound the error. A typical value is also unsure by about 0.2 eV (11 to 27%), from the choice of bonds. In films with a metal, a harder search moved values by up to 0.4 eV (about half their size), and a large molecule's typical ones by far more."], "members": [{"member": "Si–C", "note": "It's over 3 bonds. The potential found a path of this reaction's own at only 8 of 24 random bonds.", "r²SCAN+rVV10": 0.37, "r²SCAN": 0.64, "rev-vdW-DF2": 0.39, "PBE0-D3(BJ)": 0.31}, {"member": "Si–CH₃", "note": "It's over 3 bonds. The potential found a path of this reaction's own at only 12 of 20 random bonds.", "r²SCAN+rVV10": -1.28, "r²SCAN": -1.29, "rev-vdW-DF2": -1.23, "PBE0-D3(BJ)": -1.24}, {"member": "Si–H", "note": "It's over 3 bonds.", "r²SCAN+rVV10": -0.99, "r²SCAN": -0.81, "rev-vdW-DF2": -0.95, "PBE0-D3(BJ)": -0.95}, {"member": "Si–N", "note": "It's over 3 bonds. The potential found a path of this reaction's own at only 5 of 24 random bonds.", "r²SCAN+rVV10": -0.59, "r²SCAN": -0.35, "rev-vdW-DF2": -0.46, "PBE0-D3(BJ)": -0.62}], "agreement": {"margin": 0.1, "all methods": {"on_each_member's_sign": {"agree": 4, "disagree": 0}, "on_each_pair's_order": {"agree": 6, "disagree": 0}}, "r²SCAN against r²SCAN+rVV10": {"on_each_member's_sign": {"agree": 4, "disagree": 0}, "on_each_pair's_order": {"agree": 6, "disagree": 0}, "mean_difference": 0.17, "mean_absolute_difference_as_percent_of_the_mean_size": 21.7, "mean_absolute_difference_in_changes_between_members_as_percent_of_their_mean_size": 16.8}, "rev-vdW-DF2 against r²SCAN+rVV10": {"on_each_member's_sign": {"agree": 4, "disagree": 0}, "on_each_pair's_order": {"agree": 6, "disagree": 0}, "mean_difference": 0.06, "mean_absolute_difference_as_percent_of_the_mean_size": 7.4, "mean_absolute_difference_in_changes_between_members_as_percent_of_their_mean_size": 6.4}, "PBE0-D3(BJ) against r²SCAN+rVV10": {"on_each_member's_sign": {"agree": 4, "disagree": 0}, "on_each_pair's_order": {"agree": 6, "disagree": 0}, "mean_difference": -0.0025, "mean_absolute_difference_as_percent_of_the_mean_size": 5.3, "mean_absolute_difference_in_changes_between_members_as_percent_of_their_mean_size": 6.9}}}]}